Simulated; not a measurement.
{"formula": "Tl2VBr2Cl4", "space_group": "Immm", "property": "refractive index and optical absorption", "method": {"name": "r²SCAN+U+rVV10 by independent particles, moved to HSE06's gap, without excitons, local fields, phonons or spin–orbit coupling", "program": "dft", "known_error": "We have no test on magnets, and in our tests on 54 other crystals with direct gaps over 1.2 eV, it missed the refractive index measured below the gap by 3% on average."}, "notes": ["In a magnet one shift for all transitions is crude, and those within an ion's own shell, which colour many such crystals, are missing. If p, d or f levels of Tl form a band edge, spin–orbit coupling mixes them, which can brighten a weak or forbidden transition, though not one that parity forbids, and can shrink the spread between polarisations.", "HSE06 can hold up moments and open a false gap in a compound that is really a metal, as many with one d electron or a mixed valence are.", "The onsets share the error of HSE06's gap. In our tests on 44 magnetic insulators of 3d metals, HSE06 missed the measured gap, mostly an edge of absorption, by 0.7 eV on average, and was usually too wide.", "The remaining notes are on the crystal's structure and ground state.", "In our tests on five chlorides and bromides, the gap in r²SCAN with a U was up to 1.5 eV too narrow.", "r²SCAN+U+rVV10 can choose the wrong magnetic order, or give one to a crystal that really has none.", "A U can give moments to a compound with one d electron that really has none, as it does the metal SrVO₃, and VO₂, whose ions really pair."], "structure": {"cell": {"a": 6.837, "b": 6.849, "c": 10.172}, "sites": [["Tl", "4i", 0, 0, 0.2461], ["V", "2b", 0, 0.5, 0.5], ["Br", "4j", 0.5, 0, 0.2465], ["Cl", "8n", 0.2612, 0.2357, 0]], "relaxed_in": "r²SCAN+U+rVV10 (U = 1 eV on V)", "starting_structure": "a calculated one from the Alexandria database"}, "values": {"refractive_index_at_long_wavelengths": 2.26, "electronic_permittivity": 5.13, "refractive_index_at_589_nm": 2.64, "refractive_index_at_589_nm_by_polarisation": {"along a": 2.75, "along b": 2.51, "along c": 2.66}, "birefringence_at_long_wavelengths": 0.063, "birefringence_at_589_nm": 0.243, "abbe_number": null, "onset_of_direct_absorption_at_1_per_μm_eV": 2.07, "onset_above_band_gap_eV": 0.45, "onset_of_direct_absorption_at_10_per_μm_eV": 2.37, "direct_absorption_at_589_nm_per_μm": 1.5, "efficiency_of_an_ideal_solar_cell_0.5_μm_thick_by_direct_absorption_percent": 17.1}, "ground_state": {"method": "r²SCAN+U+rVV10", "program": "dft", "energy_above_hull_meV_per_atom": 27, "magnetic_order": "antiferromagnetic"}, "notes_on_the_results": {"notes": ["Every transition is moved up by 0.89 eV, which makes the least direct gap 1.89 eV, as in HSE06. The band gap in HSE06 is 1.62 eV, and without phonons nothing is absorbed between the two.", "The transition across r²SCAN+U+rVV10's least direct gap is forbidden or nearly so: its Kane energy 2|p|²/m is under 0.01 eV. No transition at that point up to 3.0 eV higher has a mean Kane energy of 1 eV.", "Some polarisation reaches 1 per μm at 1.94 eV, and at 2.19 eV all of them do, a spread of 0.25 eV. By axis, it is first reached at 2.03 eV along a, 1.94 eV along b and 2.07 eV along c. In between, the strongest absorption falls back to 0.69 per μm, at 1.98 eV.", "Up to 9 eV, the mean ε₂, smoothed by 0.1 eV, has peaks of 2.5 at 3.1 eV, 3.8 at 4.9 eV and 6.2 at 6.3 eV.", "Light of 589 nm lies above the direct gap, so the index there is the real part of a complex one, which we haven't tested and which can change fast with the wavelength. The mean index doesn't rise from 656 nm to 486, where it is 2.50 and 2.45, so it has no Abbe number.", "Sunlight (AM1.5G) offers 24.7 mA/cm² above the band gap of 1.62 eV, of which a film 500 nm thick on a mirror, with no reflection at its front, absorbs 14.2 by direct transitions. With only the radiative loss of a perfect absorber with that gap, a film's efficiency would be 17.1%.", "The remaining notes are on the crystal's structure and ground state.", "The crystal's structure is within 0.1 Å of space group I4/mmm.", "The crystal's relaxation began in space group C2/m with 9 atoms in the primitive cell, and ended within 0.03 Å of the higher symmetry of space group Immm."]}, "run_times": {"this_property": ["HSE06 single point with band energies (18 atoms, 18 k-points, bands at 6 k-points, spin-polarised): 54 s on 16 vCPUs (Intel Xeon).", "r²SCAN+U+rVV10 single point with independent-particle optics (18 atoms, 90 k-points, 45-point k-mesh for the optics, 177 bands, k·p interpolation between the k-points, spin-polarised): 97 s on 16 vCPUs (Intel Xeon).", "r²SCAN+U+rVV10 single point with independent-particle optics (18 atoms, 90 k-points, 1 k-point for the optics, 38 empty bands, spin-polarised): 38 s on 16 vCPUs (Intel Xeon).", "Together these used 50 vCPU-minutes."]}}